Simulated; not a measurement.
{"formula": "CrRhPt", "space_group": "I4mm", "property": "Bader charges", "method": {"name": "r²SCAN, with Bader's analysis of the density", "program": "our DFT code", "known_error": "In our tests on over 100 crystals, our DFT code's and VASP's mean charges of an element differed by 0.01 e in the median, and by about 0.3 e at most, in perchlorates, where our DFT code's match a calculation with all the electrons."}, "notes": ["A Bader charge is not an oxidation state: in a salt it's usually smaller, and in an alloy it also counts how the atoms share the space.", "Our own script averages the atoms' charges, and gives any maximum of the density on a bond between two like atoms of a non-metal or metalloid to those atoms.", "Electrons between the atoms, as in an electride, count as an atom's unless the density has a maximum there.", "The values leave out spin–orbit coupling.", "The remaining notes are on the crystal's structure and ground state.", "r²SCAN puts the magnetic metals Cr, Fe and Co too low in energy beside many of their compounds, so one that has been made can seem unstable, most of all where that element is among its competing phases.", "r²SCAN can give a metal moments that are too large, or that the real one lacks, and can choose the wrong order.", "r²SCAN's large moments on Cr made several metals' volumes over 5% too large in our tests."], "caution": "The crystal's structure or ground state is in some doubt; see the notes after the results.", "values": {"mean_charges_e": {"Cr": 0.97, "Rh": -0.37, "Pt": -0.6}, "mean_basin_volumes_Å3": {"Cr": 9.7, "Rh": 15.2, "Pt": 17.0}}, "structure": {"cell": {"a": 2.712, "c": 11.404}, "sites": [["Cr", "2a", 0, 0, 0], ["Rh", "2a", 0, 0, 0.3445], ["Pt", "2a", 0, 0, 0.664]], "relaxed_in": "r²SCAN", "starting_structure": "a calculated one from the Alexandria database"}, "ground_state": {"method": "r²SCAN", "program": "our DFT code", "energy_above_hull_meV_per_atom": 33, "magnetic_order": "antiferromagnetic"}, "notes_on_the_results": {"notes": ["The remaining notes are on the crystal's structure and ground state.", "Another structure of this formula, one from our own calculations in space group Cmcm, lies 14 meV per atom below the crystal."]}, "run_times": {"this_property": ["Our DFT code, r²SCAN single point with Bader charges (6 atoms, 972 k-points, spin-polarised): 1.9 min on 4 vCPUs (Intel Xeon)."]}}